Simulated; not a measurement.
{"what": "The passage of one Fe atom through monolayer h-BN with a Stone–Wales defect.", "series": ["Metals through monolayer h-BN with a Stone–Wales defect (the metal changes)", "Fe through openings in monolayer h-BN (the opening changes)", "Fe through sheets with a Stone–Wales defect (the sheet changes)"], "method": "Plane-wave PAW DFT in our DFT code, with a smooth cutoff about 510 eV, Gaussian smearing of 0.01 eV, a dipole correction and a search for lower electronic states at each minimum and top. Structures, and every value that names no other method, are from r²SCAN+rVV10 on Γ alone, at its own lattice constant. The values of HSE06+rVV10, rev-vdW-DF2, RPBE are single points at those structures, and not their own minima or saddles. HSE06's rVV10 has our DFT code's own fitted damping. RPBE has no dispersion. The periodic cell is neutral, with one guest, and the sheet free-standing, with no substrate, metal film or field. Energies are static, with no zero-point or thermal terms, and with collinear spin and no spin–orbit coupling.", "search": "The learned potential PET-MAD-S 1.6 proposed the structures: it dropped the atom on up to ten spots of each face (or of one, where they're alike) and put it at 16 random places in the sheet, all within 2.5 Å of the defect's middle, and relaxed 14 ways through, of which 3 had their minima relaxed in DFT. The minima and tops given here were then relaxed in r²SCAN+rVV10, with every atom free and the cell fixed, the tops by a climbing elastic band. The atom was also dropped into the widest channel in r²SCAN+rVV10 itself. The path is the lowest over all those hops, which may be joined through copies by symmetry. Hops that looked far lower than the highest weren't climbed. No path was tried on which the atom stays behind in place of one of the sheet's, so a lower route may exist.", "lab_check": "The barriers are unchecked, as we found no measured one for a metal's passage through a known opening. Against related measurements, mostly on supported sheets or bulk crystals, r²SCAN+rVV10 missed two of our marks. Taking a top under the free atom's energy plus 0.3 eV as passable, it gave 4 of 5 reported outcomes (3 of them inferred with DFT's help), but not the only one that was blocked, Au at bilayer silica. For K on graphene it gave a binding 46% (0.46 eV) stronger, and a height just over 7% lower, than those on graphite, against marks of 25% and 7%. It met our marks on 6 bond lengths in graphene's holes (1.2% off on average; 4 are EXAFS fits of N-doped carbon powders) and on adatoms' sites and magnetism (5 of 6 right, but not Co's site).", "known_errors": "The search can miss a lower path or minimum. A second one, with other random starts and twice the effort, moved 5 of 58 random cases' barriers by over 0.1 eV: one down by 0.4 eV (53%), and four up by 8 to 14%. Another learned potential led DFT to a barrier over 0.1 eV lower in 2 of 27 (by 4 to 5%), and to such a deeper minimum in 1 of 28 (by 7% of its binding). Cells about twice as large moved 10 barriers by 0.05 eV on average (1.5% of their mean, but 45% of the smallest), and their binding energies by up to 7%, though the cases that depend most on the k-mesh weren't among them. In 4 cases VASP, on the same structures, differed by up to 0.02 eV in the barrier (at most 8%) and up to 0.13 eV in the binding energy (29% of that one).", "definitions": "A minimum counts if the guest has pulled none of the sheet's atoms from its place and lies within 3.3 Å of the defect's axis, or else only where no other was found. A landing is the lowest such one that an atom dropped from that side relaxed into, which can lie within the sheet, or at which the proposed paths stopped at over 0.5 Å from the middle on that side, if the way from there has the same top. A barrier is the path's top over that landing, so it leaves out the energy to get away again afterwards. The binding energy is the free atom's and the empty sheet's, less that of the deepest minimum that counts, which needn't lie on the path. A height is over the sheet's middle plane, as that lies about the atom. The solid metal is bcc Fe.", "empty_sheet": {"cell": "B36N36", "unstrained_lattice_constant_A": 2.499, "faces_are_alike": false, "widest_straight_channel_radius_to_the_nuclei_A": 1.52, "buckling_A": 1.64, "cell_moment_muB": {"r²SCAN+rVV10": 0.0, "HSE06+rVV10": 0.0, "rev-vdW-DF2": 0.0, "RPBE": 0.0}, "highest_filled_and_lowest_empty_level_from_the_upper_vacuum_eV": {"r²SCAN+rVV10": [-5.66, -1.74], "HSE06+rVV10": [-6.22, -1.52]}, "about": "This is the lowest form that was found from starts near the plain cut. One whose atoms have hopped to other sites could be lower.", "largest_move_as_the_opening_relaxed_A": 0.89}, "free_atom_moment_muB": {"r²SCAN+rVV10": 4.0, "HSE06+rVV10": 4.0, "rev-vdW-DF2": 4.0, "RPBE": 4.0}, "outcome": "In the atom's deepest minimum the rotated bond has turned back, so the defect is gone, which gains the sheet alone 7.2 eV in r²SCAN+rVV10. The lowest path that was found goes by way of that healed sheet, so its top is no barrier for passing through the defect, and neither that nor a binding energy is given.", "landing_from_above": {"height_A": 1.87, "nearest_neighbours_A": {"N": [1.77, 1.78]}, "guest_hirshfeld_moment_muB": 2.04, "guest_bader_charge_e": 0.84, "sheet_bonds_opened": ["N–N from 1.45 to 2.57 Å"], "largest_move_of_a_sheet_atom_A": 1.43, "cell_moment_muB": {"r²SCAN+rVV10": 2.0, "HSE06+rVV10": 4.0, "rev-vdW-DF2": 2.0, "RPBE": 2.0}, "highest_filled_and_lowest_empty_level_from_the_upper_vacuum_eV": {"r²SCAN+rVV10": [-4.13, -2.98], "HSE06+rVV10": [-4.56, -2.65]}}, "landing_from_below": {"height_A": -1.87, "nearest_neighbours_A": {"B": [2.1, 2.15]}, "guest_hirshfeld_moment_muB": 3.72, "guest_bader_charge_e": 0.25, "largest_move_of_a_sheet_atom_A": 0.21, "cell_moment_muB": {"r²SCAN+rVV10": 4.0, "HSE06+rVV10": 4.0, "rev-vdW-DF2": 4.0, "RPBE": 4.0}, "highest_filled_and_lowest_empty_level_from_the_upper_vacuum_eV": {"r²SCAN+rVV10": [-3.92, -2.26], "HSE06+rVV10": [-3.97, -2.05]}}, "deepest_minimum": {"height_A": 2.24, "nearest_neighbours_A": {"N": [2.2], "B": [2.44]}, "guest_hirshfeld_moment_muB": 3.92, "guest_bader_charge_e": 0.12, "sheet_bonds_opened": ["B–B from 1.69 to 2.53 Å", "N–N from 1.45 to 2.51 Å"], "sheet_bonds_made": ["B–N from 2.47 to 1.44 Å", "B–N from 2.64 to 1.46 Å"], "largest_move_of_a_sheet_atom_A": 1.04, "cell_moment_muB": {"r²SCAN+rVV10": 4.0, "HSE06+rVV10": 4.0, "rev-vdW-DF2": 4.0, "RPBE": 4.0}, "highest_filled_and_lowest_empty_level_from_the_upper_vacuum_eV": {"r²SCAN+rVV10": [-3.92, -2.4], "HSE06+rVV10": [-4.34, -1.95]}}, "top_of_the_path": {"height_A": -1.81, "nearest_neighbours_A": {"N": [2.0], "B": [2.1]}, "guest_hirshfeld_moment_muB": 3.94, "guest_bader_charge_e": 0.41, "largest_move_of_a_sheet_atom_A": 0.63, "cell_moment_muB": {"r²SCAN+rVV10": 4.0, "HSE06+rVV10": 4.0, "rev-vdW-DF2": 4.0, "RPBE": 4.0}, "highest_filled_and_lowest_empty_level_from_the_upper_vacuum_eV": {"r²SCAN+rVV10": [-4.15, -2.7], "HSE06+rVV10": [-4.36, -2.32]}, "energy_of_bending_the_sheet_alone_eV": 1.25}, "path": {"about": "From above to below, in r²SCAN+rVV10. Energies count from the landing from above, and the images' include the smearing's entropy.", "steps": [{"minimum_eV": 0.0, "height_A": 1.87, "nearest_neighbours_A": {"N": [1.77, 1.78]}}, {"hop": "climbed", "top_eV": 0.79, "images_height_A": [1.87, 1.93, 1.54, 1.23, 2.09, 1.68, 0.67, -1.0], "images_eV": [0.0, -4.22, 0.17, 0.79, -5.17, 0.09, -0.05, -0.8], "images_cell_moment_muB": [2.0, 4.0, 4.0, 4.0, 4.0, 4.0, 4.0, 4.0], "its_dips_relaxed": [{"minimum_eV": -5.2, "height_A": 2.14, "nearest_neighbours_A": {"B": [2.22], "N": [2.26]}}, {"minimum_eV": -5.22, "height_A": 2.24, "nearest_neighbours_A": {"N": [2.19], "B": [2.43]}}]}, {"minimum_eV": -0.8, "height_A": -1.0, "nearest_neighbours_A": {"N": [1.86, 1.87, 2.0], "B": [2.0]}}, {"hop": "climbed", "top_eV": 1.96, "images_height_A": [-1.0, -1.1, -1.65, -1.78, -2.19, -2.17, -2.07, -1.81, -1.87], "images_eV": [-0.8, -0.6, -0.03, 0.07, -5.1, -5.2, -4.02, 1.96, 1.17], "images_cell_moment_muB": [4.0, 4.0, 4.0, 4.0, 4.0, 4.0, 4.0, 4.0, 4.0], "its_dips_relaxed": [{"minimum_eV": -5.22, "height_A": -2.24, "nearest_neighbours_A": {"N": [2.2], "B": [2.42]}}]}, {"minimum_eV": 1.17, "height_A": -1.87, "nearest_neighbours_A": {"B": [2.1, 2.15]}}], "crosses_this_far_from_the_axis_A": 0.3, "higher_paths_tops_eV": [3.19, 4.2]}, "structures": {"about": "Cartesian positions in Å, from r²SCAN+rVV10, of the guest and of 24 of the sheet's atoms about its way.", "cell": [[14.996, 0.0, 0.0], [-7.498, 12.987, 0.0], [0.0, 0.0, 14.0]], "empty": ["B -0.38 -0.44 -0.41", "N 0.29 0.62 0.12", "B -1.72 2.45 0.18", "N -0.36 1.90 0.38", "N -1.79 3.93 0.28", "B 0.43 -1.92 -0.59", "N 1.75 -2.51 -0.36", "B 1.76 0.66 0.34", "N 2.94 -0.26 0.14", "B 0.75 2.72 0.72", "N 1.98 1.99 0.79", "B -0.60 4.75 0.47", "N 0.67 4.13 0.76", "B 2.96 -1.73 -0.09", "B 4.28 0.40 0.23", "B 3.22 2.64 0.67", "N -4.33 -0.40 -0.32", "N -3.21 -2.63 -0.62", "B -3.01 0.27 -0.32", "N -1.82 -0.55 -0.58", "B -4.26 2.45 -0.03", "N -2.97 1.72 -0.06", "B -1.95 -1.98 -0.74", "N -0.71 -2.74 -0.86"], "landing_from_above": ["Fe -0.39 0.93 2.39", "B -0.23 -0.50 0.25", "N 0.59 -0.09 1.32", "B -1.86 2.62 0.55", "N -0.63 2.17 1.14", "N -1.87 4.02 0.17", "B 0.50 -1.87 -0.44", "N 1.80 -2.50 -0.29", "B 1.87 0.46 0.79", "N 3.04 -0.33 0.39", "B 0.64 2.69 0.70", "N 1.89 1.91 0.67", "B -0.63 4.75 0.11", "N 0.63 4.05 0.23", "B 3.03 -1.76 0.04", "B 4.33 0.37 0.28", "B 3.12 2.57 0.34", "N -4.29 -0.37 0.04", "N -3.15 -2.56 -0.37", "B -2.97 0.32 0.17", "N -1.73 -0.49 0.03", "B -4.31 2.50 0.17", "N -3.04 1.78 0.35", "B -1.89 -1.88 -0.38", "N -0.68 -2.64 -0.67"], "landing_from_below": ["Fe 1.27 -0.25 -1.89", "B -0.38 -0.37 -0.60", "N 0.26 0.58 0.21", "B -1.73 2.44 0.20", "N -0.37 1.87 0.44", "N -1.79 3.92 0.30", "B 0.47 -1.91 -0.77", "N 1.77 -2.52 -0.38", "B 1.74 0.64 0.39", "N 2.93 -0.27 0.11", "B 0.74 2.71 0.74", "N 1.97 1.98 0.80", "B -0.60 4.74 0.47", "N 0.67 4.12 0.75", "B 2.98 -1.75 -0.10", "B 4.28 0.41 0.18", "B 3.21 2.63 0.64", "N -4.33 -0.40 -0.34", "N -3.20 -2.62 -0.59", "B -3.02 0.27 -0.36", "N -1.84 -0.53 -0.68", "B -4.26 2.46 -0.04", "N -2.98 1.72 -0.08", "B -1.95 -1.96 -0.76", "N -0.71 -2.72 -0.85"], "deepest_minimum": ["Fe 0.92 -0.19 2.35", "B -0.64 0.37 0.07", "N 0.62 -0.37 0.18", "B -1.88 2.53 -0.01", "N -0.63 1.80 0.02", "N -1.88 3.97 -0.03", "B 0.62 -1.82 0.07", "N 1.88 -2.53 0.02", "B 1.89 0.37 0.19", "N 3.13 -0.36 0.06", "B 0.63 2.53 0.03", "N 1.88 1.81 0.06", "B -0.62 4.69 -0.02", "N 0.62 3.97 -0.01", "B 3.13 -1.80 0.03", "B 4.38 0.36 0.03", "B 3.13 2.53 0.03", "N -4.38 -0.36 -0.01", "N -3.12 -2.53 0.00", "B -3.13 0.36 0.00", "N -1.88 -0.36 0.03", "B -4.38 2.53 -0.02", "N -3.13 1.80 -0.01", "B -1.88 -1.81 0.02", "N -0.63 -2.53 0.03"], "top_of_the_path": ["Fe -0.15 1.17 -1.52", "B -0.31 -0.49 -0.26", "N 0.35 0.31 0.66", "B -1.79 2.51 0.25", "N -0.43 1.94 0.31", "N -1.83 3.97 0.31", "B 0.47 -1.93 -0.57", "N 1.78 -2.51 -0.33", "B 1.80 0.57 0.54", "N 2.98 -0.30 0.30", "B 0.74 2.70 0.58", "N 1.96 1.98 0.70", "B -0.61 4.76 0.39", "N 0.67 4.11 0.58", "B 2.99 -1.75 0.00", "B 4.30 0.39 0.29", "B 3.21 2.63 0.55", "N -4.32 -0.39 -0.23", "N -3.19 -2.60 -0.61", "B -3.01 0.28 -0.18", "N -1.81 -0.53 -0.43", "B -4.29 2.47 0.06", "N -3.01 1.74 0.07", "B -1.94 -1.94 -0.70", "N -0.70 -2.71 -0.86"]}, "run_times": ["relaxation with r²SCAN+rVV10 in our DFT code (2 atoms): 4 s on 8 vCPUs (AMD EPYC).", "starting structures, relaxed by the learned potential PET-MAD-S 1.6 (72 atoms): 128 s on 4 vCPUs (AMD EPYC).", "r²SCAN+rVV10 relaxations in our DFT code, with searches for lower electronic states, 32 runs (72 to 73 atoms): 30 to 2,552 s each on 16 vCPUs (AMD EPYC, AMD EPYC 9755, Intel Xeon).", "a search for resting places and paths, by the learned potential PET-MAD-S 1.6 (73 atoms): 3,290 s on 8 vCPUs (AMD EPYC).", "r²SCAN+rVV10 climbing elastic band in our DFT code, with a search for lower electronic states at its top, 11 runs (73 atoms): 524 to 3,012 s each on 16 vCPUs (AMD EPYC, Intel Xeon).", "single points in our DFT code, with searches for lower electronic states, by r²SCAN+rVV10, rev-vdW-DF2, RPBE, 6 runs (1 to 73 atoms): 46 to 396 s each on 16 vCPUs (AMD EPYC, AMD EPYC 9755).", "HSE06+rVV10 single point in our DFT code, started from r²SCAN+rVV10's, with searches for lower electronic states, 4 runs (73 atoms): 22 to 40 s each on one H100.", "single points in our DFT code, with searches for lower electronic states, by r²SCAN+rVV10 (72 atoms): 35 s on 16 vCPUs (AMD EPYC).", "HSE06+rVV10 single point in our DFT code, started from r²SCAN+rVV10's, with searches for lower electronic states, 2 runs (1 to 72 atoms): 19 to 28 s each on one H200.", "r²SCAN+rVV10 relaxation of the solid metal in our DFT code (1 atoms): 9 s on 8 vCPUs (AMD EPYC)."]}